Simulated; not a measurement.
{"formula": "AlS", "space_group": "C2/m", "property": "spin–orbit splittings at the band edges", "method": {"name": "r²SCAN with spin–orbit coupling", "program": "dft", "known_error": "In our tests on 11 semiconductors with no atom heavier than tellurium, r²SCAN's split-off energies were typically 5% under the measured ones (in Carrier and Wei, arXiv:cond-mat/0403409), while its gaps are usually too narrow, and its spin splittings have had only one test against measurement (Sakano et al., arXiv:1205.3005)."}, "notes": ["The bands, and so the gap, were made self-consistent with spin–orbit coupling, with no atom moved.", "The crystal has an inversion, which with time reversal keeps every level twofold, so no band's spins are split.", "Coordinates of k are in the reciprocal axes of the conventional cell.", "The remaining notes are on the crystal's structure and ground state.", "The gap in r²SCAN+rVV10 is typically 20 to 30% too narrow, by our tests."], "caution": "The crystal's structure or ground state is in some doubt; see the notes after the results.", "structure": {"cell": {"a": 10.083, "b": 3.593, "c": 5.192, "beta": 107.68}, "sites": [["Al", "4i", 0.1168, 0, 0.4455], ["S", "4i", 0.3308, 0, 0.7878]], "relaxed_in": "r²SCAN+rVV10", "starting_structure": "a calculated one from the Alexandria database"}, "values": {"r²SCAN_gap_without_the_coupling_eV": 2.05, "r²SCAN_gap_with_the_coupling_eV": 2.05, "valence_top_at": "zone-boundary point k = (1, 0, 0)", "conduction_bottom_at": "near k = (0.08, 0, 0.19)", "valence_spin_splitting_meV": 0, "valence_spin_splitting_coefficient_α_eV_Å": 0, "conduction_spin_splitting_meV": 0, "conduction_spin_splitting_coefficient_α_eV_Å": 0}, "ground_state": {"method": "r²SCAN+rVV10", "program": "dft", "energy_above_hull_meV_per_atom": 99, "magnetic_order": "none"}, "notes_on_the_results": {"notes": ["Without the coupling, neither edge is a threefold level that lies clear of the other bands, so no split-off energy is given.", "The remaining notes are on the crystal's structure and ground state.", "The crystal's relaxation moved far from the starting structure.", "Another structure of this formula, one built by analogy with a form of GaS, in space group P6_3/mmc, lies 60 meV per atom below the crystal."]}, "run_times": {"this_property": ["r²SCAN single point, 2 runs (4 atoms): 5 s (120 k-points) and 13 s (432 k-points) on 4 vCPUs (Intel Xeon).", "r²SCAN single point with band energies, 3 runs (4 atoms, 120 k-points): from 3 s (bands at 10 k-points) to 16 s (bands at 197 k-points) on 4 vCPUs (Intel Xeon), summing to 24 s.", "r²SCAN+SOC single point with band energies (4 atoms, 120 k-points, with a search for the band edges over many further k-points): 6 s on 16 vCPUs (Intel Xeon).", "Together these used 4.4 vCPU-minutes."]}}